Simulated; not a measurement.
{"fragment": "CH3CH", "formula": "C2H4", "face": "γ-TiAl(110)", "about": "Part of a network of reactions for the thermal atomic layer deposition of TiAl on itself. The slab was cut from the crystal at rev-vdW-DF2's lattice (a = 2.808, c = 4.064 Å), and is 8.4 Å thick, with its lowest 57% of atoms held and Al outermost. Its indices are those of the usual four-atom cell, whose a is √2 times that one. In rev-vdW-DF2 it had the lowest surface energy, by only 1 to 3%, of 8 endings of 5 low-index faces that aren't polar, each in its smallest cell, at chemical potentials midway between those of the film's equilibria with its two neighbouring solids. In rev-vdW-DF2's tests of this slab with Cl, CO and an adatom, a finer k-mesh than the energies' moved an energy of adsorption by up to 0.02 eV (1.3%), a wider cell (where the site was the same) by 0.02 eV (1.4%), and more held layers by 0.09 eV (6.0%), where the percentages are of those energies' mean size. The film is taken to be this form of the crystal, though it may grow in another, or be amorphous. The clean slab has no moment in rev-vdW-DF2, but r²SCAN+rVV10 has a magnetic state that is 5 meV an atom lower, which isn't used.", "method": "Plane-wave PAW DFT. rev-vdW-DF2 made the structures and vibrations, from starts that learned potentials proposed, and r²SCAN+rVV10, optB88-vdW and RPBE are single points on those structures. optB88-vdW is close kin to rev-vdW-DF2, so their agreement shows little, and RPBE has no dispersion, so it binds large fragments too weakly. A star marks what is adsorbed. Each fragment is alone in its cell on a clean face, where a film that grows is crowded and rough. Energies are electronic, with no zero-point energy unless they say so. The slab is Al48Ti36, with its lowest 48 atoms held, in a cell of 1.37 nm² by 25 Å, with a dipole correction. Its k-mesh is 2×2 shifted for structures and 3×3 for energies, which are extrapolated from a Gaussian smearing of 0.2 eV. Each energy had a search for lower electronic states. rev-vdW-DF2's also tested for a magnet, and the other methods have spin only where it found one. Free molecules and solids were relaxed in rev-vdW-DF2 too, in cells and meshes of their own, and each method has one cutoff for them and the slab. Atoms count as bonded within 1.22 times the sum of their covalent radii plus 0.1 Å, and hollows of different stacking aren't told apart. Wavenumbers are with the slab held still, so by the reduced mass the stretch of a bond to one of its atoms is too low, by up to about half where that atom is much the lighter.", "search": "The learned potential PET-MAD relaxed 40 starts, which were made by docking it at random sites. It then tried 16 changes to the lowest. Another learned potential relaxed 96 more starts. DFT relaxed 3 of the proposed structures.", "known_errors": ["Against 9 binding energies of H, O and small molecules on Ru, Rh and Ir, derived from measurements, the mean absolute error was 0.33 eV (29% of the mean size) in rev-vdW-DF2, 0.49 (43%) in r²SCAN+rVV10, 0.33 (29%) in optB88-vdW and 0.29 (25%) in RPBE. In rev-vdW-DF2, all of them were too strong. RPBE's error is mostly that of NH₃ and two alkanes, which it binds too weakly or not at all. In rev-vdW-DF2, 7 differences between them of over 0.2 eV (0.61 on average) were 25% off, and 100% had the right sign. So rev-vdW-DF2 missed our pass mark (0.2 eV and 25%, with differences under 50% off and 85% right in sign). Trends between faces are barely tested. No measured case had a halogen, a precursor or a large ligand, or was on Mo or a compound.", "A random 75 early fragments were searched again, about three times as hard and from another seed. In rev-vdW-DF2 that found a state over 0.1 eV lower (3% of a mean formation energy) in 6 of them, by at most 0.8 eV. The larger ones among them had had about 50 to 65 starts on PET-MAD, where later ones have 112."], "formation_energy_eV": {"reaction": "2 CH4(g) → CH3CH* + 2 H2(g)", "rev-vdW-DF2": 1.27, "r²SCAN+rVV10": 1.41, "optB88-vdW": 1.29, "RPBE": 2.09, "range": "0.82 eV, 54% of their mean size (0.14 eV without RPBE)", "signs": "agree"}, "in_rev-vdW-DF2": {"bonded": "C to 2 Al and 2 Ti; H to 1 Ti", "bonds_to_the_slab_Å": {"C1–Al(s)": [2.2, 2.2], "C1–Ti(s)": [2.26, 2.27], "H2–Ti(s)": [1.92]}, "own_bonds_Å": {"C1–H2": 1.16, "C1–C3": 1.55, "C3–H4": 1.1, "C3–H5": 1.11, "C3–H6": 1.11}, "bader_charge_e": -1.46, "bader_charges_e": {"C1": -1.38, "H2": -0.08, "C3": 0.01, "H4": 0.01, "H5": -0.01, "H6": -0.01}, "work_function_eV": {"clean": 4.29, "with_it": 4.07}, "d_band_centre_of_the_bonded_atoms_when_clean_eV": 1.13, "largest_move_of_a_slab_atom_Å": 0.12, "wavenumbers_cm-1": "128 152 197 287 343 381 670 961 983 1000 1348 1417 1422 1492 2282 2862 2900 3011", "poses_and_their_eV_above_it_on_the_structures_mesh": [["C to 2 Al and 2 Ti; H to 1 Ti", 0.0], ["C to 2 Al and 1 Ti; H to 1 Ti", 0.48], ["C to 2 Al", 0.49]], "structure_Å": "C1 0.00 0.00 0.55; H2 0.01 1.16 0.64; C3 0.00 -0.37 2.05; H4 -0.01 -1.46 2.19; H5 0.90 0.03 2.57; H6 -0.87 0.05 2.58; Ti(s) 0.00 -1.38 -1.24; Ti(s) -0.01 1.36 -1.27; Al(s) -2.14 -0.07 0.04; Al(s) 2.14 -0.08 0.04"}, "run_times": ["a search for a fragment's poses with the learned potential PET-MAD (90 atoms): 169 s on 16 vCPUs (AMD EPYC).", "relaxations with a learned potential, and not DFT (90 atoms): 12 s on one shared H100.", "rev-vdW-DF2 relaxation of a slab, 4 runs (84 to 90 atoms): 24 to 83 s each on 16 vCPUs (AMD EPYC, Intel Xeon).", "rev-vdW-DF2 single point on a slab, with a search for lower electronic states, 3 runs (84 to 90 atoms): 22 to 423 s each on 16 vCPUs (AMD EPYC, Intel Xeon).", "r²SCAN+rVV10 single point on a slab, with a search for lower electronic states, 2 runs (84 to 90 atoms): 85 to 133 s each on 16 vCPUs (AMD EPYC).", "optB88-vdW single point on a slab, with a search for lower electronic states, 2 runs (84 to 90 atoms): 35 to 37 s each on 16 vCPUs (AMD EPYC).", "RPBE single point on a slab, with a search for lower electronic states, 2 runs (84 to 90 atoms): 26 to 96 s each on 16 vCPUs (AMD EPYC, Intel Xeon).", "rev-vdW-DF2 force constants of an adsorbate by finite differences in the DFT code (90 atoms): 1,050 s on 16 vCPUs (Intel Xeon)."]}